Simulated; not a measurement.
{"formula": "Ca4Ga2Ge5", "space_group": "P2/m", "property": "electric field gradients and quadrupole couplings", "method": {"name": "r²SCAN", "program": "dft", "known_error": "In our tests on 74 crystals, 83 quadrupole couplings of various elements lay typically 10% from the measured ones, and within 25% four times in five, though small ones can be far off."}, "notes": ["The gradients are for atoms at rest. Vzz is the tensor's principal value of largest size. A coupling is the size of eQVzz/h, for the isotope's tabulated quadrupole moment Q (Stone, IAEA, INDC(NDS)-0833, 2021). A site's number counts its element's sites in the structure's order."], "caution": "Some of these results are doubtful; see the notes after them.", "structure": {"cell": {"a": 7.108, "b": 4.426, "c": 8.056, "beta": 92.44}, "sites": [["Ca", "2m", 0.2292, 0, 0.3612], ["Ca", "2m", 0.2677, 0, 0.8703], ["Ga", "2n", 0.4194, 0.5, 0.6257], ["Ge", "1b", 0, 0.5, 0], ["Ge", "2n", 0.0772, 0.5, 0.6481], ["Ge", "2n", 0.3883, 0.5, 0.1148]], "relaxed_in": "r²SCAN", "starting_structure": "a calculated one from the Alexandria database"}, "values": {"sites": {"Ca1": {"Vzz_1e21_V_per_m2": -0.87, "asymmetry": 0.67, "isotope": "43Ca", "quadrupole_coupling_size_MHz": 0.86, "highest_NQR_line_MHz": 0.175}, "Ca2": {"Vzz_1e21_V_per_m2": 0.67, "asymmetry": 0.35, "isotope": "43Ca", "quadrupole_coupling_size_MHz": 0.661, "highest_NQR_line_MHz": 0.14}, "Ga": {"Vzz_1e21_V_per_m2": 5.52, "asymmetry": 0.95, "Vzz_axis": "along b", "isotope": "69Ga", "quadrupole_coupling_size_MHz": 22.8, "highest_NQR_line_MHz": 13.0}, "Ge1": {"Vzz_1e21_V_per_m2": -18.1, "asymmetry": 0.67, "isotope": "73Ge", "quadrupole_coupling_size_MHz": 85.9, "highest_NQR_line_MHz": 13.8}, "Ge2": {"Vzz_1e21_V_per_m2": 10.0, "asymmetry": 0.63, "isotope": "73Ge", "quadrupole_coupling_size_MHz": 47.4, "highest_NQR_line_MHz": 7.65}, "Ge3": {"Vzz_1e21_V_per_m2": -5.15, "asymmetry": 0.72, "isotope": "73Ge", "quadrupole_coupling_size_MHz": 24.4, "highest_NQR_line_MHz": 3.89}}}, "ground_state": {"method": "r²SCAN", "program": "dft", "energy_above_hull_meV_per_atom": 62, "magnetic_order": "none"}, "notes_on_the_results": {"notes": ["By Löwdin's projections, Ga's p orbital along the axis of Vzz holds 0.85 electrons, and the two across it 0.78 each on average. These counts move charge from anions to cations, so they compare only between sites with like neighbours, and to about 0.03 electron. In our tests an imbalance of under 0.2 electron followed the gradient poorly.", "At Ca1, Ca2, Ge1, Ge2 and Ge3, a coarser mesh of k-points may change the gradient by up to a quarter, or by 0.04 × 10²¹ V/m² where it is small.", "Where the asymmetry is near 1, Vzz's sign and axis say little."]}, "run_times": {"this_property": ["r²SCAN single point with electric field gradients, 2 runs (11 atoms): 12 s (336 k-points) and 28 s (720 k-points) on 16 vCPUs.", "r²SCAN single point (11 atoms, 336 k-points): 18 s on 16 vCPUs (AMD EPYC).", "Together these used 15 vCPU-minutes."]}}